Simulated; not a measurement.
{"formula": "SiP2", "space_group": "Pbam", "property": "point defect", "of": {"defect": "Si vacancy", "site": ["Si", "4h", 0.1895, 0.7661, 0.5]}, "method": {"name": "r²SCAN+rVV10 supercell at one k-point, searched from several starting structures in PBEsol, corrected for its size, and set against HSE06's band edges", "program": "VASP 6.6.1, with our DFT code for the band edges and the permittivity, and pydefect 0.10.1 for the correction", "known_error": "This sort of defect wasn't checked systematically, but donors' levels deeper than 0.1 eV were 0.4 eV from measured ones on average, and anion vacancies' 0.6 eV; formation energies were 0.5 eV off for Schottky and Frenkel pairs, nearly all in halides, and a like calculation of neutral oxygen vacancies was 0.8 eV off."}, "notes": ["Charges from +2 to −2 were calculated, in a supercell of 72 atoms whose images lie 9.9 Å apart. There, at one mean-value k-point, away from Γ, VASP relaxed 16 defect structures with PBEsol, and then, with r²SCAN+rVV10, the best at each charge that the defect held. A relaxation stops, often at its first step in the second functional, once it is predicted to gain under 4 meV more in the first or 8 meV in the second, and that gain is counted. One that runs out of steps may have up to 50 meV left. The size correction (after Kumagai and Oba) uses a static permittivity of 7.4 to 10.9 by axis. Of two sites it is on the one that is lowest at a charge of 0, by 0.07 eV in PBEsol. Its other charges were started only there, and on another site its levels may differ.", "The remaining notes are on the crystal's structure and ground state.", "The gap in r²SCAN+rVV10 is typically 20 to 30% too narrow, by our tests."], "caution": "Some of these results are doubtful; see the notes after them.", "structure": {"cell": {"a": 9.917, "b": 14.535, "c": 3.439}, "sites": [["Si", "4g", 0.093, 0.1505, 0], ["Si", "4h", 0.1895, 0.7661, 0.5], ["P", "4g", 0.1709, 0.2959, 0], ["P", "4g", 0.2277, 0.5529, 0], ["P", "4h", 0.0422, 0.8849, 0.5], ["P", "4h", 0.1109, 0.6145, 0.5]], "relaxed_in": "r²SCAN+rVV10", "starting_structure": "a calculated one from the Materials Project"}, "values": {"host_band_gap_eV": 1.88, "stable_charges": null, "transition_levels": [{"charges": "+1/0", "above_valence_band_eV": null, "below_conduction_band_eV": null}, {"charges": "0/-1", "above_valence_band_eV": null, "below_conduction_band_eV": null}, {"charges": "-1/-2", "above_valence_band_eV": 1.82, "below_conduction_band_eV": 0.06}], "formation_energy_with_fermi_level_at_valence_band_top_eV": {"+1": 1.91, "0": null, "-1": 3.23, "-2": 5.04}, "formation_energy_with_fermi_level_in_mid_gap_eV": null, "growth_for_these_energies": {"favours_the_defect": "most", "chemical_potentials_from_elements_at_0_K_eV": {"Si": -0.45}, "in_equilibrium_with": ["elemental P"]}, "opposite_growth": {"chemical_potentials_from_elements_at_0_K_eV": {"Si": -0.24}, "in_equilibrium_with": ["solid SiP from the Materials Project"], "adds_to_formation_energy_eV": 0.2}, "unpaired_electrons": {"+1": 1, "0": 0, "-1": 1, "-2": 0}}, "ground_state": {"method": "r²SCAN+rVV10", "program": "our DFT code", "energy_above_hull_meV_per_atom": 23, "magnetic_order": "none"}, "notes_on_the_results": {"notes": ["Aligned by the mean electrostatic potential, HSE06's valence-band top lies 0.30 eV below r²SCAN+rVV10's, and its conduction-band bottom 0.17 eV above r²SCAN+rVV10's, whose gap is 1.41 eV with the supercell's settings. Unless it is said below, a deep level stays put while those edges move, so its depth changes by that edge's shift.", "At a charge of +1 the hole has a wide orbital made of the band's own states, so that hole's energy is counted from the valence-band top, and moves with it from r²SCAN to HSE06.", "At a charge of −1, with one unpaired electron and 77% of the atoms' spin on two P, one P atom nearby moves 2.1 Å, into the empty site, and then has 3 P at 2.26 Å. At a charge of +1, with one unpaired electron, one P atom nearby moves 2.3 Å, into the empty site, and then has 3 P at 2.19 to 2.33 Å. At a charge of −2, one P atom nearby moves 2.1 Å, into the empty site, and then has 3 P at 2.26 to 2.30 Å.", "At a charge of 0 it or the atoms near it can rearrange, but the best such structure that was found misses being stable by 0.40 eV where it comes nearest: one P atom nearby moves 1.7 Å towards the site, and then has 3 P at 2.30 to 2.78 Å and 2 Si at 2.43 to 2.65 Å.", "The following capture's numbers are only for information, and aren't settled, since the energy of one of its two charges isn't. At a charge of 0 the defect can capture a hole from the valence-band top, which frees 1.06 eV. The atoms then move, by 10.0 amu^½ Å in mass-weighted distance, and give 1.14 eV to phonons, which is more than that, so it gives off no light. Of that relaxation, 0.04 eV is the correction for the cell's size, mostly for the ions' polarisation beyond it. The motion and its forces are only those within the cell. By the forces that set off that motion, the phonons' mean energy is 12 meV, and so the Huang–Rhys factor is 96. The two states' parabolas cross 0.00 eV up, which is the classical barrier to capture without light. Any error in HSE06's gap passes into these energies. This capture is at the level (+1/0), 1.06 eV above the valence-band top and 0.82 eV below the conduction-band bottom. That isn't among the levels above, since the state at a charge of 0 misses being stable by 0.40 eV where it comes nearest. In that state, one P atom nearby moves 1.7 Å towards the site, and then has 3 P at 2.30 to 2.78 Å and 2 Si at 2.43 to 2.65 Å.", "That near the conduction-band bottom, and at so high a charge, (−1/−2) may not lie in the gap at all, given the error of the correction for the cell's size.", "The charge 0 may be stable, since it gives way only to a state with a further hole in a wide orbital, which so small a cell favours. So its energy and levels aren't settled. That charge may be the lowest in mid-gap, so the energy there isn't settled. Two or more of the vacancy's holes can bond the anions around it in many ways, and the search began from few of those. In our tests on cations' vacancies a wider one lowered some states by over 1 eV, and changed the stable charges of 25 of 38, mostly by adding a positive one low in the gap. So at the charges that hold that many holes the energy may be too high, and a stable charge or a level may be missing or wrong.", "These numbers aren't settled, and are only for information. The charges that came out stable are +1, −1 and −2. With the Fermi level at the valence-band top, the formation energy came out at 2.97 eV at a charge of 0. Counted from the valence-band top, the runs put the level (+1/−1) at 0.66 eV. In mid-gap the formation energy came out at 2.29 eV.", "With the Fermi level at the valence-band top, the formation energy is 3.10 eV at a charge of +2. By these runs that charge is never stable, and in a larger cell the defect may not keep it.", "The level (−1/−2) lies inside r²SCAN's own conduction band, and would leave the gap if it moved with that edge to HSE06's. At a charge of −1, +1 and −2 it has in effect become P on Si's site beside a vacancy of P. No barrier to that change was calculated, so a plain vacancy may persist, with other levels. Only the nearest neighbours are listed, so longer bonds may be left out.", "The remaining notes are on the crystal's structure and ground state.", "The crystal lies 23 meV per atom above another structure of this formula, a measured one (COD 8104412) in space group Pa-3, whose strongest bonds, judged by their lengths, form a three-dimensional network."]}, "run_times": {"this_property": ["Our DFT code, r²SCAN single point (24 atoms, 20 k-points): 10 s on 4 vCPUs (AMD EPYC).", "Our DFT code, r²SCAN single point (24 atoms, 84 k-points): 7 s on 16 vCPUs (AMD EPYC).", "Our DFT code, r²SCAN single point with band energies, 2 runs (24 atoms, 20 k-points): 8 s (bands at 24 k-points) and 10 s (bands at 43 k-points) on 16 vCPUs (AMD EPYC).", "Our DFT code, r²SCAN single point with band energies, 2 runs (24 atoms): 11 s (20 k-points, bands at 7 k-points) and 17 s (42 k-points, bands at 4 k-points) on 4 vCPUs.", "Our DFT code, HSE06 single point with band energies (24 atoms, 32 k-points, bands at 4 k-points): 3.3 min on 32 vCPUs (Intel Xeon).", "Our DFT code, r²SCAN DFPT Γ-point phonons, permittivity and Born charges with their ground state (24 atoms, 60 k-points, further k-points of its own for the field's response): 89 s on 16 vCPUs (AMD EPYC).", "pydefect, finite-size charge corrections, 18 runs: 2 to 3 s each on 4 vCPUs, summing to 40 s.", "Its runs, timed or not, include those on the perfect crystal, and any on an element, but not those behind its hull of competing phases."]}}